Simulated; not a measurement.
{"formula": "Rb3Mg2US6", "space_group": "C2/m", "property": "effective masses", "method": {"name": "r²SCAN+rVV10 without spin–orbit coupling or phonons, as the bare bands' conductivity masses, averaged over each edge's carriers at 300 K", "program": "The DFT code and BoltzTraP2 26.3.1"}, "notes": ["A carrier's mass is the harmonic mean over directions.", "The distance to the next band is the least at one k-point, among the states within 0.1 eV of the edge.", "A density-of-states mass is that of one band with both spins which would hold as many carriers.", "The moments are held in their order, which a real crystal may have lost at 300 K. Another order, even of nearly the same energy, can halve or double a heavy mass.", "Values are capped at 50 mₑ. A heavier mass is only rough, and the interpolation's noise can make it far too light.", "In reality an actinide's 5f bands are much changed by spin–orbit coupling and by correlation, which are left out, so the figures for any edge that is made of them are only a rough guide.", "Coordinates of k are in the reciprocal axes of the conventional cell.", "The remaining notes are on the crystal's structure and ground state.", "A partly filled 5f shell has several states in r²SCAN, and a calculation can end in one that is up to 0.1 eV per atom above the lowest, with another gap and another ranking of the magnetic orders.", "The ground state's moments on uranium are the spins alone, without the orbital moments that spin–orbit coupling brings. The real moments on uranium, and their order, may be quite different, or they may vanish.", "r²SCAN puts the filled 5f levels of uranium too high and the empty ones too low, so the real gap may be much wider than r²SCAN's.", "With spin–orbit coupling a gap in r²SCAN+rVV10 is usually too narrow, so it needn't be nearer the real one than the gap without.", "r²SCAN+rVV10 can choose the wrong magnetic order, or give one to a crystal that really has none."], "caution": "Some of these results are doubtful; see the notes after them.", "values": {"electron_mass_mₑ": 6.4, "electron_masses_by_direction_mₑ": {"at 17° from a": 5.0, "along b": 6.5, "at 17° from the normal to the ab plane": 9.0}, "electron_density_of_states_mass_mₑ": 5.6, "effective_density_of_conduction_states_at_300_K_per_cm3": 3.3e+20, "conduction_bottom_at": "zone-boundary point k = (0, 0, 0.5)", "distance_to_the_next_conduction_band_of_its_spin_eV": 0.01, "distance_to_the_conduction_bottom_of_the_other_spin_eV": 0.37, "hole_mass_mₑ": "over 50", "hole_masses_by_direction_mₑ": {"at 15° from [101]": "over 50", "along b": "over 50", "at 5° from [10−1]": "over 50"}, "hole_density_of_states_mass_mₑ": 24, "effective_density_of_valence_states_at_300_K_per_cm3": 2.9e+21, "valence_top_at": "zone-boundary point k = (0, 1, 0)", "distance_to_the_next_valence_band_of_its_spin_eV": 0.54, "distance_to_the_valence_top_of_the_other_spin_eV": 0.59}, "structure": {"cell": {"a": 6.735, "b": 11.673, "c": 7.913, "beta": 106.41}, "sites": [["Rb", "2a", 0, 0, 0], ["Rb", "4g", 0, 0.3297, 0], ["Mg", "4h", 0, 0.1664, 0.5], ["U", "2d", 0, 0.5, 0.5], ["S", "4i", 0.2327, 0, 0.6882], ["S", "8j", 0.2276, 0.3349, 0.6864]], "relaxed_in": "r²SCAN+rVV10", "starting_structure": "a calculated one from the Alexandria database"}, "ground_state": {"method": "r²SCAN+rVV10", "program": "dft", "energy_above_hull_meV_per_atom": 7, "magnetic_order": "ferromagnetic", "kind_of_order_is_decided_in_this_method": false}, "notes_on_the_results": {"notes": ["The valence band comes within 0.02 eV of its top at the zone-boundary point k = (0, 0, 0.5) too.", "Holes, whose edge lies at the zone-boundary point k = (0, 1, 0): 3200 mₑ at 15° from [101], 3300 along b and 4100 at 5° from [10−1], with a harmonic mean of 3500. Their band comes within 0.02 eV of that edge at the zone-boundary point k = (0, 0, 0.5), where the gap counts as direct. Their density-of-states mass, that of one band with both spins which would hold as many carriers as all their valleys do, is 23.9 mₑ. At the edge's own wavevector, the next band of its spin lies 0.75 eV lower. Among the states within 0.1 eV of the edge, that vertical distance falls to about 0.54 eV. The other spin's edge lies about 0.59 eV lower.", "HSE06 puts the valence top near k = (0.33, 1, 0), so the holes' masses may differ from these.", "The gap of these bands, 1.52 eV, is well under HSE06's, 2.80, so their edges may be other states than the real ones, or have other shapes.", "The remaining notes are on the crystal's structure and ground state.", "The magnetic order is undecided, since the lowest states are too close to rank with confidence."], "on_the_method": {"known_error": "We have no test on magnets or on bands as narrow as its electrons' and holes', whose masses depend strongly on the functional, and whose real carriers often hop as small polarons."}}, "run_times": {"this_property": ["r²SCAN+rVV10 single point with band energies, 5 runs (12 atoms, 180 k-points, spin-polarised): from 22 s (bands at 286 k-points) to 55 s (bands at 320 k-points) on 16 vCPUs (Intel Xeon), summing to 2.8 min.", "BoltzTraP2, band interpolation and Boltzmann transport (12 atoms, 10 bands, 471 irreducible k-points): 5 s on 4 vCPUs (AMD EPYC).", "Together these used 46 vCPU-minutes."]}}